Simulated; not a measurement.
{"formula": "Na2AgUCl8", "space_group": "P2/m", "property": "effective masses", "method": {"name": "r²SCAN+U without spin–orbit coupling or phonons, as the bare bands' conductivity masses, averaged over each edge's carriers at 300 K", "program": "The DFT code and BoltzTraP2 26.3.1", "known_error": "We have no test on magnets or on bands as narrow as its electrons', whose masses depend strongly on the functional and the U, and whose real carriers often hop as small polarons."}, "notes": ["A carrier's mass is the harmonic mean over directions.", "The distance to the next band is the least at one k-point, among the states within 0.1 eV of the edge.", "The moments are held in their order, which a real crystal may have lost at 300 K. Another order, even of nearly the same energy, can halve or double a heavy mass.", "Values are capped at 50 mₑ. A heavier mass is only rough, and the interpolation's noise can make it far too light.", "These masses can depend strongly on the U, and with the same U two codes differed by a quarter in one of our tests. Real carriers in such a crystal may hop as small polarons, which are left out.", "In reality an actinide's 5f bands are much changed by spin–orbit coupling and by correlation, which are left out, so the figures for any edge that is made of them are only a rough guide.", "The remaining notes are on the crystal's structure and ground state.", "The ground state's moments on uranium are the spins alone, without the orbital moments that spin–orbit coupling brings. The real moments on uranium, and their order, may be quite different, or they may vanish.", "In our tests on UO₂, CeO₂ and CeF₃, the gap in r²SCAN+U was about 1 to 3 eV too narrow (against the measured gaps in Chen and Kaltsoyannis, J. Phys. Chem. C 126, 11426, 2022; Lukens et al., Chemical Science, 2023; and Itoh et al., Journal of Luminescence, 2009).", "With spin–orbit coupling a gap in r²SCAN+U is usually too narrow, so it needn't be nearer the real one than the gap without.", "r²SCAN+U can choose the wrong magnetic order, or give one to a crystal that really has none."], "caution": "Some of these results are doubtful; see the notes after them.", "values": {"electron_mass_mₑ": "over 50", "electron_masses_by_direction_mₑ": {"normal to the ab plane": 39, "along b": "over 50", "along a": "over 50"}, "electron_density_of_states_mass_mₑ": 18, "effective_density_of_conduction_states_at_300_K_per_cm3": 1.9e+21, "distance_to_the_next_conduction_band_of_its_spin_eV": 0.0, "hole_mass_mₑ": 2.7, "hole_masses_by_direction_mₑ": {"along [101]": 1.2, "along b": 3.5, "at 3° from [10−1]": "over 50"}, "hole_density_of_states_mass_mₑ": 5.0, "effective_density_of_valence_states_at_300_K_per_cm3": 2.8e+20, "distance_to_the_next_valence_band_of_its_spin_eV": 0.1}, "structure": {"cell": {"a": 6.14, "b": 8.716, "c": 6.413, "beta": 94.83}, "sites": [["Na", "2i", 0, 0.2227, 0], ["Ag", "1g", 0.5, 0, 0.5], ["U", "1h", 0.5, 0.5, 0.5], ["Cl", "2m", 0.2329, 0, 0.2015], ["Cl", "2n", 0.2321, 0.5, 0.1721], ["Cl", "4o", 0.2787, 0.2925, 0.66]], "relaxed_in": "r²SCAN+U (U = 1 eV on uranium)", "starting_structure": "a calculated one from the Alexandria database"}, "ground_state": {"method": "r²SCAN+U", "program": "dft", "energy_above_hull_meV_per_atom": 47, "magnetic_order": "antiferromagnetic", "kind_of_order_is_decided_in_this_method": false}, "notes_on_the_results": {"notes": ["Electrons: 39.3 mₑ normal to the ab plane, 88 along b and 180 along a, with a harmonic mean of 71. Their density-of-states mass, with all bands and valleys, is 17.9 mₑ. At the edge's own wavevector, the next band of its spin lies 0.06 eV higher. Among the states within 0.1 eV of the edge, that vertical distance falls to zero.", "Holes: 1.21 mₑ along [101], 3.47 along b and 84 at 3° from [10−1], with a harmonic mean of 2.66. Their density-of-states mass, with all bands and valleys, is 4.98 mₑ. At the edge's own wavevector, the next band of its spin lies 0.35 eV lower. Among the states within 0.1 eV of the edge, that vertical distance falls to about 0.10 eV.", "The gap of these bands, 0.68 eV, is well under HSE06's, 1.72, so their edges may be other states than the real ones, or have other shapes.", "The magnetic cell is twice as large as the crystal's primitive cell. That folds the bands, so the next band can be the same one, brought from another wavevector.", "The remaining notes are on the crystal's structure and ground state.", "The magnetic order is undecided, since the lowest states are too close to rank with confidence.", "The gap depends on the order: in r²SCAN+U and on the same k-points, another state, with a net moment of 1.0 μB per formula unit, has a gap that is 0.09 eV narrower."]}, "run_times": {"this_property": ["r²SCAN+U single point with band energies, 6 runs (24 atoms, 54 k-points, spin-polarised): from 68 s (bands at 33 k-points) to 6.1 min (bands at 320 k-points) on 16 vCPUs (Intel Xeon), summing to 21 min.", "BoltzTraP2, band interpolation and Boltzmann transport (24 atoms, 18 bands, 513 irreducible k-points): 19 s on 4 vCPUs (AMD EPYC).", "Together these used 5.7 vCPU-hours."]}}